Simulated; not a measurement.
{"subject": "Diffusion of one V adatom on monolayer MoTe₂", "series": ["Adatoms on monolayer MoTe₂, in which the adatom changes", "V adatoms on free-standing monolayers, in which the monolayer changes"], "substrate": "The cell has Mo₁₆Te₃₂ and one adatom, in 14.16 × 14.16 Å at 60°, and is 19.1 Å high. The sheet is free-standing, with no atom held, and its unstrained r²SCAN+rVV10 lattice constant is 3.540 Å. The clean slab was relaxed in each semilocal method, also from one random shake, which found nothing lower by over 0.02 eV.", "method": {"r²SCAN+rVV10": "Plane-wave PAW in the DFT code, with a cutoff of 450 eV (the middle of a smooth one), 2 × 2 k-points centred on Γ, Gaussian smearing of 0.01 eV extrapolated to zero, and a dipole correction. Spin is collinear, with a free moment. Each site and saddle is converged to 0.03 eV/Å on DFT's own forces, and each saddle's DFT curvature along its path is negative or nearly zero, unless a doubt says otherwise. Forces had an SCF tolerance of 1e-6 eV an atom, which is looser than the default. Each energy had the default, and the program's search for lower electronic states.", "rev-vdW-DF2": "Converged in the same way at its own lattice constant (-0.0%), with a cutoff of 420 eV. Its points began at r²SCAN+rVV10's, and it had no search of its own for other sites or paths.", "PBEsol": "Converged in the same way at its own lattice constant (-1.4%), with a cutoff of 420 eV. Its points began at r²SCAN+rVV10's, and it had no search of its own for other sites or paths.", "HSE06+D3(BJ)": "Single points on r²SCAN+rVV10's structures, at 420 eV, with the search for lower electronic states. D3 has its published weights, under which its coefficients can jump along a path, so the barriers are HSE06's without it. Only each route's highest saddle was repeated.", "search": "The learned potential PET-OMat-S v1.0.0, corrected to this case's 22 r²SCAN+rVV10 points, proposed the structures. From 8 unlike places it found 2 sites and traced 2 paths between sites. Exchange with the surface's atoms isn't covered. Every energy here is DFT's, but which sites a saddle joins, and the stability of each point in other directions, rest on that corrected potential.", "left_out": "The energies have no zero-point or thermal part, and no spin–orbit coupling. The cell is neutral, and the surface has no defects but those named."}, "known_errors": ["Against 87 measured barriers on flat faces, mostly of metals, r²SCAN+rVV10's median error is 26% (0.08 eV), more often too high than too low, which misses our mark of 20%. Between cases that share an adatom or a substrate and differ by over 0.1 eV, it has the right order in 169 of 186 pairs, with a mean error of 47% of the mean difference. The measurements have errors too, and those of different laboratories sometimes differ severalfold. Only 9 of them aren't on metals (Ge(001), Si(001), TiO2(110), graphene), and there the median error is 31% (0.09 eV), or 26% in PBEsol.", "Against 26 measured adsorption energies of metal atoms, nearly all on metals, r²SCAN+rVV10's median error is 26% (0.53 eV; always guessing the measured median gives 15%), and it binds too strongly in 21. That misses our mark of 10%.", "A harder search from other starts, begun on another potential, was made for 10 random cases of this sort. It changed 1 of 8 barriers by over 0.03 eV (+0.03 eV), and 1 more had a value in only one of the searches. Rearranged structures are only met by chance, and it met one over 0.1 eV below the usual search's lowest in none of those cases. In one its lowest site was 0.4 eV (15%) higher.", "In 5 random cases on sheets, a wider cell changed barriers by a mean of 0.01 eV (2% of their mean size) and at most 0.02 eV, and adsorption energies by a mean of 0.03 eV (1% of their mean size) and at most 0.08 eV. In 1 case the larger cell gave no barrier."], "meanings": "An adsorption energy is from the clean slab and the free atom, and is negative where the atom binds. A barrier for hopping is the highest saddle on the lowest route that was found from the adatom's lowest site to a copy of it, less that site's energy. A structure counts as rearranged, and not as a site, if an atom of the slab has left its place, or if the adatom lies over 2 Å below where it would touch the slab from above (by covalent radii).", "doubts": ["Some of these results are doubtful; see the notes after them."], "energies_eV": {"barrier for hopping, in the easiest direction": {"r²SCAN+rVV10": 0.509, "HSE06": 0.297}, "adsorption energy": {"r²SCAN+rVV10": -1.839, "HSE06+D3(BJ)": -1.781}}, "agreement_between_methods": ["The barrier for hopping spans 0.318 eV among these 4 methods, or 66% of their mean size.", "The adsorption energy spans 0.513 eV among these 4 methods, or 26% of their mean size.", "They agree on the sign of each energy that more than one of them gives."], "rates_per_second": {"about": "At 25, 100, 250 and 400 °C, for crossing one copy of that saddle from the site that its barrier counts from, by transition-state theory with no tunnelling or recrossing. Every method takes r²SCAN+rVV10's prefactors, which treat the adatom alone, on a held slab, as a quantum harmonic oscillator. The prefactors haven't been checked against measurements, and an error of 0.1 eV in a barrier changes a rate 49-fold at 25 °C and 5.6-fold at 400 °C.", "hopping, in the easiest direction": {"prefactor": "1.2e13, 1.2e13, 1.2e13, 1.2e13 (from vibrations of 5.4, 5.5 and 5.5 THz at the site, and 3.6 and 4.0 THz across the saddle)", "r²SCAN+rVV10": "3.0e4, 1.6e6, 1.5e8, 1.8e9", "rev-vdW-DF2": "2.0e4, 1.1e6, 1.1e8, 1.5e9", "PBEsol": "4.9e2, 5.9e4, 1.4e7, 2.9e8", "HSE06": "1.2e8, 1.2e9, 1.6e10, 6.9e10", "fastest_over_slowest": "2.4e5, 2.0e4, 1.2e3, 2.4e2"}}, "routes_in_r²SCAN+rVV10": {"barrier for hopping, in the easiest direction": "Routes of this height span the whole plane. On the corrected potential one of them has 2 moves, of 2.0 and 2.0 Å, and advances by (1.8, 3.1) Å."}, "sites_and_saddles_in_r²SCAN+rVV10": {"lowest site": {"place": "the site above Mo", "nearest_neighbours_A": "3 Te at 2.60, 1 Mo at 3.12", "height_over_the_clean_slab's_outermost_atom_A": 1.45, "most_displaced_atom_of_the_slab": "Te, by 0.16 Å", "adatom's_Bader_charge_e": 0.76, "adatom's_Hirshfeld_moment_muB": 3.37, "cell's_moment_muB": 5.0, "highest_filled_and_lowest_empty_level_at_the_sampled_k_points_from_the_vacuum_eV": {"r²SCAN+rVV10": [-3.95, -3.41], "HSE06+D3(BJ)": [-3.91, -3.22]}, "atoms_around_the_adatom_A": "V 0.00 0.00 0.00; Te 1.90 1.10 -1.40; Te -1.90 1.10 -1.40; Te 0.00 -2.19 -1.40; Mo 0.00 0.00 -3.12; Te 3.56 -2.06 -1.44; Te 0.00 4.11 -1.44; Te -3.56 -2.06 -1.44"}, "saddle of the hop": {"energy_over_the_lowest_site_eV": 0.509, "place": "0.9 Å from a hexagon's centre", "nearest_neighbours_A": "1 Te at 2.71, 1 Te at 2.74", "height_over_the_clean_slab's_outermost_atom_A": 2.02, "most_displaced_atom_of_the_slab": "Te, by 0.08 Å", "adatom's_Bader_charge_e": 0.54, "adatom's_Hirshfeld_moment_muB": 3.9, "cell's_moment_muB": 5.0, "highest_filled_and_lowest_empty_level_at_the_sampled_k_points_from_the_vacuum_eV": {"r²SCAN+rVV10": [-3.88, -3.54], "HSE06+D3(BJ)": [-3.8, -3.19]}, "adatom's_rough_share_of_the_motion_along_the_path": 0.97, "atoms_around_the_adatom_A": "V 0.00 0.00 0.00; Te -1.71 -0.15 -2.09; Te 1.89 -0.15 -1.99; Te 0.08 2.89 -1.99; Te 0.09 -3.22 -1.99; Mo 0.11 -1.20 -3.82"}, "other site 1": {"energy_over_the_lowest_site_eV": 0.417, "place": "a hexagon's centre", "nearest_neighbours_A": "1 Te at 2.73, 2 Te at 2.83", "height_over_the_clean_slab's_outermost_atom_A": 1.91, "most_displaced_atom_of_the_slab": "Te, by 0.05 Å", "adatom's_Bader_charge_e": 0.61, "adatom's_Hirshfeld_moment_muB": 3.76, "cell's_moment_muB": 5.0, "highest_filled_and_lowest_empty_level_at_the_sampled_k_points_from_the_vacuum_eV": {"r²SCAN+rVV10": [-3.92, -3.53]}, "atoms_around_the_adatom_A": "V 0.00 0.00 0.00; Te 1.65 -0.95 -1.96; Te -1.91 -0.95 -1.86; Te -0.13 2.13 -1.85; Mo -0.15 -1.99 -3.69; Mo 1.65 1.13 -3.69"}}, "clean_surface": {"band_edges_on_a_Γ_centred_3x3_mesh_from_the_vacuum_eV": {"r²SCAN+rVV10": [-5.07, -3.9], "HSE06+D3(BJ)": [-5.21, -3.7]}, "the_same_at_the_k_points_of_the_adatom's_runs,_which_can_miss_the_edges": {"r²SCAN+rVV10": [-5.17, -3.78], "HSE06+D3(BJ)": [-5.31, -3.57]}}, "free_atom": {"moment_muB": {"r²SCAN+rVV10": 5.0, "rev-vdW-DF2": 5.0, "PBEsol": 5.0, "HSE06+D3(BJ)": 5.0}, "has_fractional_occupations_in": ["rev-vdW-DF2", "PBEsol"], "note": "Each is that method's lowest state, while the real atom has 3 unpaired electrons (by ASE's table)."}, "notes_on_the_results": {"doubts": ["For the lowest site, the program warned in r²SCAN+rVV10 of reoriented spins."]}, "run_times": ["r²SCAN+rVV10 scan of a sheet's lattice constant in the DFT code (3 atoms): 17 s on 8 vCPUs (AMD EPYC).", "r²SCAN+rVV10 relaxation of a clean slab (48 atoms): 219 s on 16 vCPUs (AMD EPYC).", "search for sites and paths on the learned potential PET-OMat-S v1.0.0 (49 atoms): 38 s on 8 vCPUs (Intel Xeon).", "r²SCAN+rVV10 single points that steer the search in the DFT code, 5 runs (49 atoms): 14 to 39 s each on one H100.", "search for sites and paths on the learned potential PET-OMat-S v1.0.0, corrected to the DFT points so far, 4 runs (49 atoms): 46 to 99 s each on 8 vCPUs (AMD EPYC, Intel Xeon).", "r²SCAN+rVV10 points that settle a minimum, and its search for lower states, in the DFT code, 2 runs (49 atoms): 37 to 45 s each on one H100.", "r²SCAN+rVV10 points that settle a saddle, and its search for lower states, in the DFT code (49 atoms): 60 s on one H100.", "r²SCAN+rVV10 single point of a clean slab, with the search for lower states, in the DFT code (48 atoms): 441 s on 16 vCPUs (Intel Xeon).", "r²SCAN+rVV10 states of a free atom in the DFT code (1 atoms): 68 s on 8 vCPUs (AMD EPYC).", "r²SCAN+rVV10 single point of a clean slab, for its band edges, in the DFT code (48 atoms): 10 s on 32 vCPUs (Intel Xeon).", "r²SCAN+rVV10 single points for the adatom's vibrations in the DFT code, 2 runs (49 atoms): 25 to 28 s each on one H100.", "rev-vdW-DF2 scan of a sheet's lattice constant in the DFT code (3 atoms): 22 s on 8 vCPUs (AMD EPYC).", "rev-vdW-DF2 relaxation of a clean slab, 2 runs (48 atoms): 20 to 241 s each on 16 vCPUs (Intel Xeon 6975P-C, Intel Xeon Platinum 8488C).", "rev-vdW-DF2 single point of a clean slab, with the search for lower states, in the DFT code (48 atoms): 79 s on 16 vCPUs (AMD EPYC).", "rev-vdW-DF2 states of a free atom in the DFT code (1 atoms): 48 s on 8 vCPUs (AMD EPYC).", "rev-vdW-DF2 points that settle a minimum, and its search for lower states, in the DFT code (49 atoms): 33 s on one H100.", "rev-vdW-DF2 points that settle a saddle, and its search for lower states, in the DFT code (49 atoms): 44 s on one H100.", "PBEsol scan of a sheet's lattice constant in the DFT code (3 atoms): 17 s on 8 vCPUs (AMD EPYC).", "PBEsol relaxation of a clean slab, 2 runs (48 atoms): 15 to 191 s each on 16 vCPUs (AMD EPYC, Intel Xeon).", "PBEsol single point of a clean slab, with the search for lower states, in the DFT code (48 atoms): 82 s on 16 vCPUs (Intel Xeon).", "PBEsol states of a free atom in the DFT code (1 atoms): 22 s on 8 vCPUs (AMD EPYC).", "PBEsol points that settle a minimum, and its search for lower states, in the DFT code (49 atoms): 22 s on one H100.", "PBEsol points that settle a saddle, and its search for lower states, in the DFT code (49 atoms): 43 s on one H100.", "HSE06+D3(BJ) single point of a clean slab, with the search for lower states, in the DFT code (48 atoms): 46 s on one H100.", "HSE06+D3(BJ) states of a free atom in the DFT code (1 atoms): 238 s on 8 vCPUs (Intel Xeon).", "HSE06+D3(BJ) single point of a clean slab, for its band edges, in the DFT code (48 atoms): 9 s on one H100.", "HSE06+D3(BJ) single points, with the search for lower states, in the DFT code (49 atoms): 427 s on one H100."]}